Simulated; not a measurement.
{"formula": "KPrP4O12", "space_group": "P2_1", "property": "orbital make-up of the electronic states", "method": {"name": "r²SCAN, with Löwdin's projections of the states", "program": "our DFT code", "known_error": "In our tests on 61 crystals, our DFT code and VASP agreed within 0.05 eV on a centre and 1 point on a share nine times in ten, but another choice of orbitals often changes a share by 10 to 60% of itself, and typically moves a centre by 0.1 eV, or by 0.3 for an early metal's d and 0.7 for a metal's p."}, "notes": ["Our DFT code projects the states on free atoms' orbitals, made orthogonal by Löwdin's method, and our own script averages over energy, so counts and shares are approximate.", "A shell's centre is the mean energy of the middle 80% of its filled states, over all its element's atoms, and its marks are the means around their 10% and 90% points. Its count includes its share of the bonds, so a formally empty shell has one too.", "Energies are from the valence-band top, and states are counted down to −12 eV, or −17 for K 3p. A shell may have gaps between its marks, so its centre is a mean and needn't be a level. Weight in a distant band can pull a mark far out, and the centre too.", "The shares of the highest filled and the lowest empty state are means over any states that are degenerate with them. Those within 0.3 eV can differ, since a flatter band nearby can outweigh that state.", "The d shell of Pr is wide enough to take in part of the neighbours' states, so its weight in the filled states can be too high.", "The remaining notes are on the crystal's structure and ground state.", "Pr is calculated as trivalent, with its 4f electrons held in the core, so their moment and levels are left out. Its PAW file is pslibrary's, regenerated with an added f projector that was set by agreement with VASP.", "Pr's filled 4f level can really lie above the anions' bands, and narrow the gap greatly.", "The gap in r²SCAN is usually too narrow, unless a real 4f level lies inside it."], "caution": "Some of these results are doubtful; see the notes after them.", "structure": {"cell": {"a": 7.317, "b": 8.514, "c": 8.06, "beta": 92.02}, "sites": [["K", "2a", 0.2301, -0.0111, 0.2797], ["Pr", "2a", 0.2654, 0.3043, 0.7573], ["P", "2a", 0.0664, 0.9275, 0.9001], ["P", "2a", 0.1223, 0.5577, 0.3965], ["P", "2a", 0.3972, 0.7268, 0.8946], ["P", "2a", 0.4983, 0.9521, 0.6196], ["O", "2a", 0.039, 0.7113, 0.3495], ["O", "2a", 0.0442, 0.423, 0.2742], ["O", "2a", 0.0621, 0.3956, 0.9646], ["O", "2a", 0.1097, 0.5, 0.5697], ["O", "2a", 0.1848, 0.0681, 0.9253], ["O", "2a", 0.1869, 0.7737, 0.8698], ["O", "2a", 0.3304, 0.0512, 0.612], ["O", "2a", 0.3312, 0.5653, 0.3456], ["O", "2a", 0.417, 0.5674, 0.822], ["O", "2a", 0.4592, 0.7567, 0.0699], ["O", "2a", 0.4707, 0.3505, 0.5273], ["O", "2a", 0.4916, 0.3501, 0.2145]], "relaxed_in": "r²SCAN", "starting_structure": "a measured one from the Crystallography Open Database"}, "values": {"filled_shells": {"K 3p": {"electrons_per_atom": 6.0, "centre_eV": -10.75, "lower_mark_eV": -10.8, "upper_mark_eV": -10.7}, "Pr 5d": {"electrons_per_atom": 1.1, "centre_eV": -3.53, "lower_mark_eV": -5.8, "upper_mark_eV": -1.0}, "P 3p": {"electrons_per_atom": 1.1, "centre_eV": -5.59, "lower_mark_eV": -10.1, "upper_mark_eV": -1.9}, "O 2p": {"electrons_per_atom": 5.0, "centre_eV": -2.76, "lower_mark_eV": -7.0, "upper_mark_eV": -0.5}}, "shares_within_0.3_eV_of_the_valence_band_top_percent": {"O 2p": 97, "P 3p": 1, "the rest": 2}, "shares_within_0.3_eV_of_the_conduction_band_bottom_percent": {"Pr 5d": 27, "O 2p": 4, "P 3p": 1, "the rest": 67}, "shares_of_the_highest_filled_state_percent": {"O 2p": 97, "P 3p": 1, "the rest": 2}, "shares_of_the_lowest_empty_state_percent": {"Pr 5d": 9, "O 2p": 2, "the rest": 88}}, "ground_state": {"method": "r²SCAN", "program": "our DFT code", "energy_above_hull_meV_per_atom": 0, "magnetic_order_without_4f_moments": "none"}, "notes_on_the_results": {"notes": ["What a shell has below the lowest energy that is counted, as in the 2s bands of N, O and F, is left out, so its count can be short. That limit may run through a band here, so the marks and centres of P 3p may depend on it.", "The highest energy at which K 3p holds most of the states is −10.62 eV, with no empty range between that and the next filled states.", "The rest of the states lies in shells that aren't named, such as most elements' outer s, or in no orbital, as between the atoms. At the conduction-band bottom it is so large that the named shells are a poor description. Most metals' empty p shells aren't projected on, so their neighbours' counts and shares take in part of that weight."]}, "run_times": {"this_property": ["Our DFT code, r²SCAN single point with density of states (36 atoms, 36 k-points, 392-point k-mesh for the density of states): 2.3 min on 16 vCPUs (AMD EPYC)."]}}